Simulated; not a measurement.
{"material": "amorphous SiO₂/largely crystalline HfO₂ with an oxide layer of 50% Ba and 50% Bi", "family": "dipole layers between amorphous silica and largely crystalline hafnia", "design": {"dopant": "Ba", "codopant": "Bi", "share": 50}, "added_cations_1e14_per_cm2": {"Ba": 3.63, "Bi": 3.63}, "method": "Learned potentials made this structure. NEP89 quenched the two films, and PET-MAD relaxed them, and then, with every mass set to 25 u, melted the middle of the stack at 5000 K, held it at 3200 K for 4.5 ps, cooled it to 1400 K in 9 ps and then to 100 K, and relaxed it. r²SCAN at 500 eV (PAW, Γ point, dipole correction) then relaxed it for up to 12 steps, towards 0.12 eV/Å. Atoms tagged 0 stayed where the potentials put them, and those tagged 2 moved as one body. The undoped stacks' and crystalline oxides' values were calculated beforehand in the DFT code, with the same PAW files. A threshold shift is the vacuum step of a blank, which is the same stack with a layer of HfO₂, less this stack's.", "check_against_measurements": "This method missed its check: for six elements, differences between mean shifts were 0.32 V off, where 0.25 was allowed and predicting no change gives 0.44. That supports a large change's direction, and not its size. The other quantities are unchecked. No measured shift was compared for Ba. No measured shift was compared for Bi.", "limits": "There is no silicon channel, gate metal or fixed charge, and the layer was put at the interface by hand. The potentials have no explicit long-range electrostatics. PET-MAD's energies favour large dipoles more than r²SCAN's do, so it probably exaggerates differences between layers. The slab's free faces can set its gap. The melt's height is fixed by an assumed volume for each oxide, which the added thickness mostly repeats.", "note": "This is one small glass. Its step scatters from glass to glass by 0.6 to 1.2 V, depending on the layer, so only the mean of many is a prediction. A state's shares are as the DFT code divides it among the atoms, and another division would give other shares.", "zero_of_the_shifts": "The blank only adds HfO₂ to HfO₂, which should shift nothing, yet its vacuum step lies 0.26 ± 0.05 V from that of the stack with no layer, for an unknown cause. So the zero of these shifts is unsure by about that much, and those from the blank were mostly more negative than the measured ones.", "threshold_shift_of_all_cells_V": {"mean": -1.156, "standard_error": 0.077, "cells": 127, "mean_from_the_stack_with_no_layer": -0.893}, "r2SCAN": {"vacuum_step_hafnia_less_silica_eV": -0.4, "slab_gap_eV": 3.083, "highest_filled_state_shares": {"Si": 0.0, "O": 0.95, "Hf": 0.05, "Bi": 0.0, "Ba": 0.0}, "lowest_empty_state_shares": {"Si": 0.04, "O": 0.46, "Hf": 0.01, "Bi": 0.47, "Ba": 0.02}, "threshold_shift_V": -1.441, "largest_force_left_eV_per_angstrom": 0.102, "dopants": {"Ba": {"effective_coordination_number": 7.09, "oxygen_bond_angstrom": 2.764, "share_of_its_oxygens_on_Si": 0.3, "share_of_its_oxygens_on_Hf": 0.78}, "Bi": {"effective_coordination_number": 3.7, "oxygen_bond_angstrom": 2.183, "share_of_its_oxygens_on_Si": 0.44, "share_of_its_oxygens_on_Hf": 0.62}}, "Si_O_Si_bridges": 41, "oxygens_on_one_Si": 14, "O_O_bonds": 0}, "structure_from_the_learned_potentials": {"cell_angstrom": [10.5, 10.5, 30.0], "elements": "Si O O O O Si Si O O O Si O Si O O Si Si O Si Si O O O O O O O Si O O Si O O O O O O O Si O Si Si O O Si O Si O O O O Si O O O O Si O O O Si O O Si O O Si O O Si Si Si O O O O Hf O O Hf Hf O O O O O Hf O O O O O Hf O O O Hf O O O O O O Hf O O Hf Hf Hf O O O O O Hf O O Hf Hf Hf O O Hf O O Hf O O O O Hf Hf O O Hf O Hf O Hf Hf O Hf Hf O O O Bi O O O O Ba O Ba Bi O O O Bi Ba Bi Ba", "tags": "111110100100100011010101010011010011110010011010100100100001111001011011112111211211121112121122212211112122121221111112222221212122112222122222111111111111111111", "positions_angstrom": [[6.544, 3.93, 12.204], [5.38, 8.755, 10.052], [0.424, 8.161, 11.715], [5.914, 5.446, 12.174], [5.151, 2.911, 12.114], [1.683, 9.349, 6.097], [9.21, 6.755, 9.796], [3.358, 4.165, 8.693], [4.925, 0.256, 5.855], [8.516, 7.851, 10.747], [9.61, 0.079, 6.282], [5.833, 0.377, 8.322], [4.394, 1.669, 11.37], [0.012, 7.313, 8.974], [5.95, 8.423, 5.526], [5.747, 9.278, 8.592], [8.406, 2.544, 10.2], [1.01, 4.71, 12.358], [7.364, 8.308, 6.37], [8.232, 0.633, 12.557], [2.105, 6.207, 7.941], [1.53, 6.602, 19.483], [8.967, 1.576, 6.104], [8.765, 9.634, 12.523], [4.511, 8.769, 7.646], [5.183, 8.123, 12.524], [7.072, 8.589, 7.953], [4.584, 9.181, 6.052], [9.911, 3.073, 10.635], [0.978, 0.11, 12.855], [1.116, 0.447, 8.402], [2.913, 1.398, 12.047], [8.209, 4.13, 6.794], [3.106, 8.949, 5.374], [1.857, 7.731, 17.342], [3.943, 6.199, 13.796], [8.168, 1.178, 11.035], [3.049, 9.304, 11.571], [8.014, 2.541, 7.026], [8.266, 6.064, 8.694], [9.353, 8.194, 12.132], [0.682, 6.831, 7.569], [0.907, 7.991, 6.491], [9.12, 7.277, 13.445], [4.718, 9.216, 11.438], [1.533, 2.036, 8.387], [0.285, 0.971, 14.092], [8.243, 2.182, 8.598], [1.307, 4.741, 9.822], [2.145, 10.183, 7.409], [6.48, 2.259, 6.618], [1.962, 0.092, 11.57], [10.131, 0.107, 7.839], [10.202, 5.732, 6.913], [7.414, 3.738, 13.54], [7.892, 6.78, 6.2], [8.597, 5.654, 7.144], [3.987, 2.076, 7.427], [8.492, 9.428, 5.962], [9.594, 5.616, 10.882], [0.214, 4.463, 10.939], [3.232, 6.416, 10.451], [7.305, 3.611, 10.781], [5.31, 1.259, 7.059], [0.48, 10.253, 5.403], [3.898, 1.968, 9.883], [3.064, 2.584, 8.626], [1.333, 0.124, 10.051], [2.666, 10.181, 16.56], [2.675, 5.5, 9.26], [5.399, 6.61, 13.205], [2.324, 7.911, 18.955], [1.076, 1.302, 18.148], [7.565, 9.434, 15.436], [1.89, 9.324, 22.812], [6.874, 0.791, 13.396], [3.849, 1.275, 16.973], [5.288, 5.388, 18.684], [8.889, 9.324, 22.81], [5.305, 9.731, 19.84], [1.994, 4.66, 20.263], [3.641, 8.998, 24.625], [0.142, 0.45, 20.923], [3.938, 7.954, 19.376], [8.396, 2.85, 19.751], [1.886, 1.352, 22.61], [0.133, 6.328, 17.42], [0.148, 4.832, 21.046], [6.244, 9.635, 18.104], [5.39, 4.073, 22.811], [8.973, 10.152, 18.777], [8.89, 4.076, 22.814], [0.833, 9.881, 17.221], [2.741, 2.804, 16.268], [3.639, 1.305, 24.565], [0.139, 6.557, 24.575], [3.641, 10.437, 23.094], [7.039, 5.186, 20.866], [7.14, 6.556, 24.57], [1.891, 4.076, 22.809], [10.285, 4.43, 18.425], [6.935, 0.237, 20.78], [3.649, 10.378, 21.026], [7.911, 8.392, 18.379], [0.142, 3.746, 24.624], [2.383, 4.291, 18.331], [5.389, 7.852, 24.201], [0.139, 10.439, 23.095], [5.435, 6.4, 20.36], [7.138, 3.746, 24.626], [9.171, 5.879, 15.904], [0.139, 9.0, 24.624], [8.887, 1.352, 22.614], [3.771, 5.245, 20.962], [0.801, 3.174, 17.067], [8.897, 6.471, 18.911], [2.49, 2.708, 20.339], [8.798, 0.938, 20.28], [8.962, 4.799, 20.102], [8.889, 7.852, 24.201], [8.891, 6.604, 22.616], [3.641, 6.556, 24.573], [5.389, 2.601, 24.2], [5.387, 1.351, 22.614], [0.139, 1.306, 24.567], [2.024, 0.802, 20.226], [7.138, 8.997, 24.625], [6.441, 6.864, 14.42], [5.387, 6.599, 22.617], [5.116, 0.579, 15.644], [8.89, 2.601, 24.2], [1.889, 7.853, 24.204], [9.456, 3.039, 16.18], [6.583, 8.011, 20.034], [0.14, 5.191, 23.101], [5.391, 9.323, 22.808], [3.641, 5.19, 23.099], [7.14, 1.305, 24.571], [8.182, 7.578, 15.228], [7.14, 5.188, 23.099], [1.888, 6.604, 22.62], [1.89, 2.601, 24.196], [7.141, 10.439, 23.097], [3.64, 3.747, 24.624], [0.917, 2.424, 14.408], [1.042, 4.995, 16.098], [3.959, 4.679, 17.085], [5.159, 2.979, 17.373], [9.754, 8.219, 17.014], [9.326, 1.438, 13.487], [0.137, 0.087, 15.44], [5.3, 2.774, 20.349], [7.074, 7.253, 16.978], [3.008, 3.639, 13.771], [2.066, 6.893, 12.219], [5.18, 0.271, 11.533], [1.664, 9.387, 19.2], [4.181, 0.74, 18.857], [7.178, 0.942, 15.45], [7.41, 4.526, 17.167], [9.671, 4.16, 14.385], [4.826, 8.472, 16.104]]}, "structure_after_r2SCAN": {"cell_angstrom": [10.5, 10.5, 30.0], "elements": "Si O O O O Si Si O O O Si O Si O O Si Si O Si Si O O O O O O O Si O O Si O O O O O O O Si O Si Si O O Si O Si O O O O Si O O O O Si O O O Si O O Si O O Si O O Si Si Si O O O O Hf O O Hf Hf O O O O O Hf O O O O O Hf O O O Hf O O O O O O Hf O O Hf Hf Hf O O O O O Hf O O Hf Hf Hf O O Hf O O Hf O O O O Hf Hf O O Hf O Hf O Hf Hf O Hf Hf O O O Bi O O O O Ba O Ba Bi O O O Bi Ba Bi Ba", "tags": "111110100100100011010101010011010011110010011010100100100001111001011011112111211211121112121122212211112122121221111112222221212122112222122222111111111111111111", "positions_angstrom": [[6.401, 3.81, 12.188], [5.369, 8.703, 10.029], [0.38, 8.07, 11.701], [5.834, 5.329, 11.944], [5.022, 2.813, 12.118], [1.683, 9.349, 6.097], [9.215, 6.735, 9.796], [3.358, 4.165, 8.693], [4.925, 0.256, 5.855], [8.484, 7.794, 10.753], [9.61, 0.079, 6.282], [5.833, 0.377, 8.322], [4.301, 1.573, 11.36], [0.012, 7.313, 8.974], [5.95, 8.423, 5.526], [5.747, 9.278, 8.592], [8.393, 2.433, 10.202], [1.004, 4.616, 12.296], [7.364, 8.308, 6.37], [8.161, 0.518, 12.441], [2.105, 6.207, 7.941], [0.838, 6.35, 19.249], [8.967, 1.576, 6.104], [8.719, 9.53, 12.563], [4.511, 8.769, 7.646], [5.01, 7.977, 12.456], [7.072, 8.589, 7.953], [4.584, 9.181, 6.052], [9.888, 2.998, 10.617], [0.891, -0.002, 12.791], [1.116, 0.447, 8.402], [2.812, 1.3, 12.008], [8.209, 4.13, 6.794], [3.106, 8.949, 5.374], [1.543, 7.373, 17.128], [3.882, 5.941, 13.642], [8.16, 0.986, 10.891], [2.96, 9.211, 11.508], [8.014, 2.541, 7.026], [8.266, 6.064, 8.694], [9.321, 8.101, 12.144], [0.682, 6.831, 7.569], [0.907, 7.991, 6.491], [9.092, 7.158, 13.433], [4.62, 9.115, 11.388], [1.533, 2.036, 8.387], [0.076, 0.788, 13.989], [8.243, 2.182, 8.598], [1.284, 4.71, 9.77], [2.145, 10.183, 7.409], [6.48, 2.259, 6.618], [1.882, -0.013, 11.529], [10.131, 0.107, 7.839], [10.202, 5.732, 6.913], [7.117, 3.682, 13.622], [7.892, 6.78, 6.2], [8.597, 5.654, 7.144], [3.987, 2.076, 7.427], [8.492, 9.428, 5.962], [9.585, 5.555, 10.844], [0.195, 4.395, 10.883], [3.18, 6.398, 10.482], [7.277, 3.423, 10.859], [5.31, 1.259, 7.059], [0.48, 10.253, 5.403], [3.857, 1.926, 9.875], [3.064, 2.584, 8.626], [1.279, 0.07, 10.014], [2.377, 9.891, 16.283], [2.675, 5.5, 9.26], [5.312, 6.427, 13.031], [1.776, 7.582, 18.769], [0.523, 0.901, 17.854], [7.214, 9.245, 15.334], [1.164, 8.991, 22.567], [6.799, 0.705, 13.252], [3.6, 0.966, 16.791], [4.809, 5.149, 18.46], [8.162, 8.991, 22.566], [4.626, 9.406, 19.712], [1.256, 4.328, 19.986], [2.914, 8.665, 24.38], [-0.57, 0.095, 20.674], [3.315, 7.588, 19.358], [7.747, 2.521, 19.473], [1.16, 1.018, 22.366], [-0.246, 5.976, 17.264], [-0.57, 4.555, 20.819], [5.504, 9.147, 17.939], [4.663, 3.739, 22.566], [8.159, 9.784, 18.65], [8.164, 3.743, 22.569], [0.546, 9.527, 16.89], [2.438, 2.483, 16.245], [2.913, 0.972, 24.32], [-0.588, 6.224, 24.33], [2.915, 10.104, 22.849], [6.366, 4.842, 20.662], [6.414, 6.223, 24.325], [1.164, 3.742, 22.564], [9.948, 4.079, 18.29], [6.231, -0.075, 20.598], [2.912, 10.057, 20.777], [7.22, 8.024, 18.331], [-0.584, 3.413, 24.379], [1.933, 4.145, 18.094], [4.663, 7.518, 23.956], [-0.588, 10.106, 22.85], [4.746, 6.08, 20.191], [6.412, 3.413, 24.381], [8.811, 5.6, 15.734], [-0.588, 8.666, 24.379], [8.161, 1.019, 22.369], [3.068, 4.887, 20.689], [0.429, 2.813, 16.861], [8.305, 6.078, 18.657], [1.694, 2.388, 19.999], [8.082, 0.623, 20.082], [8.267, 4.47, 19.868], [8.162, 7.519, 23.956], [8.164, 6.27, 22.372], [2.915, 6.222, 24.328], [4.663, 2.267, 23.955], [4.661, 1.018, 22.369], [-0.587, 0.972, 24.322], [1.285, 0.47, 20.001], [6.411, 8.664, 24.38], [6.374, 6.674, 14.194], [4.661, 6.266, 22.372], [4.848, 0.4, 15.374], [8.163, 2.267, 23.955], [1.162, 7.52, 23.96], [9.074, 2.823, 15.974], [5.961, 7.669, 19.942], [-0.586, 4.858, 22.857], [4.664, 8.989, 22.564], [2.914, 4.856, 22.854], [6.414, 0.972, 24.326], [8.034, 7.459, 15.159], [6.414, 4.855, 22.854], [1.162, 6.27, 22.375], [1.163, 2.268, 23.952], [6.414, 10.106, 22.852], [2.913, 3.414, 24.38], [0.715, 2.15, 14.551], [0.66, 4.687, 15.868], [3.559, 4.401, 16.915], [4.813, 2.692, 17.229], [9.471, 7.902, 16.774], [9.255, 1.421, 13.253], [-0.257, -0.252, 15.174], [4.682, 2.507, 20.114], [6.694, 7.007, 16.722], [2.778, 3.393, 13.759], [1.99, 6.766, 12.25], [5.07, 0.171, 11.51], [1.128, 9.073, 18.928], [3.753, 0.489, 18.696], [6.92, 0.752, 15.333], [6.898, 4.301, 16.726], [9.423, 4.043, 14.278], [4.54, 8.202, 15.722]]}, "run_times": ["melt and quench of 2 cells with the learned potential PET-MAD, 64 runs (162 atoms): 2,281 to 5,493 s each on 4 vCPUs (AMD EPYC, Intel Xeon).", "r²SCAN relaxation, 128 runs (162 atoms): 98 to 1,058 s each on 16 vCPUs (AMD EPYC, Intel Xeon).", "HSE06 single point, 4 runs (162 atoms): 398 to 1,083 s each on 16 vCPUs (AMD EPYC, Intel Xeon)."]}